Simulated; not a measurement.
{"formula": "CoBr2·2H2O", "space_group": "C2/m", "property": "dielectric response", "method": {"name": "r²SCAN+U+rVV10 (U = 2.3 eV on Co) finite displacements for the vibrations and the Born charges, by forces and Berry phases, and PBEsol+U (U = 3.32 eV on Co) perturbation theory for the electronic permittivity, at 0 K, in its magnetic order", "program": "dft", "known_error": "In our tests on magnetic insulators, nearly all with a U, PBEsol's electronic permittivity on its own structures was typically 17% above the measured one (17 crystals, whose mean errors ran from 5 to 40%), and in CrN, where it stood in as it does here, both permittivities were about 35% above those of one measured film, but no tested crystal was molecular or hydrogen-bonded or was made of layers or chains."}, "notes": ["Harmonic stretches of bonds to H lie several per cent above the real ones.", "Any group that turns in the real crystal, and would add to the static permittivity, is held here in one orientation.", "The indices and the reflectance, at normal incidence, hold well below the gap and above the vibrations, and the polarisability is by Clausius and Mossotti's relation. A single permittivity is a mean over directions, and the single index and the reflectance follow from the mean electronic permittivity. The principal indices are listed lowest first, and the birefringence is their spread.", "Tensors have x along a and y in the plane of a and b, and a Born tensor is that of the atom at its site's listed position, with a row for each direction of the field.", "The listed frequencies are harmonic, at Γ and transverse, with each degenerate set given once. Stability away from Γ wasn't calculated.", "The remaining notes are on the crystal's structure and ground state.", "In our tests on oxides, the gap in r²SCAN with a U missed measured ones by 0.5 eV on average, and was about as often too wide as too narrow.", "r²SCAN+U+rVV10 can choose the wrong magnetic order, or give one to a crystal that really has none."], "caution": "Some of these results are doubtful; see the notes after them.", "values": {"static_permittivity": 8.63, "electronic_permittivity": 3.54, "ionic_permittivity": 5.08, "refractive_index": 1.88, "principal_refractive_indices": [1.793, 1.893, 1.957], "birefringence": 0.164, "reflectance_below_the_gap": 0.094, "electronic_polarisability_Å3_per_formula_unit": 13.3, "static_permittivity_tensor": [[9.44, 0, -5.04], [0, 4.53, 0], [-5.04, 0, 11.9]], "electronic_permittivity_tensor": [[3.6, 0, 0.06], [0, 3.21, 0], [0.06, 0, 3.82]], "born_charges_e": [{"site": "Co", "mean": 2.15, "tensor": [[1.96, 0, -0.22], [0, 2.02, 0], [-0.15, 0, 2.47]]}, {"site": "O", "mean": -1.25, "tensor": [[-1.11, 0, -0.23], [0, -1.58, 0], [-0.22, 0, -1.07]]}, {"site": "H", "mean": 0.63, "tensor": [[0.65, 0.37, 0.23], [0.37, 0.67, 0.3], [0.2, 0.25, 0.56]]}, {"site": "Br", "mean": -1.08, "tensor": [[-1.17, 0, -0.11], [0, -0.78, 0], [-0.11, 0, -1.29]]}], "infrared_active_frequencies_cm-1": [107, 145, 148, 180, 204, 269, 392, 487, 640, 1599, 3500, 3576], "permittivity_that_each_adds": [2.63, 0.36, 0.14, 0.68, 0.31, 0.83, 0.02, 0.01, 0.02, 0.02, 0.03, 0.04], "other_optical_frequencies_cm-1": [5, 91, 130, 132, 194, 333, 371, 507, 630, 1623, 3503, 3554], "highest_polar_longitudinal_frequency_cm-1": 3631}, "structure": {"cell": {"a": 7.631, "b": 8.68, "c": 3.707, "beta": 97.96}, "sites": [["Co", "2a", 0, 0, 0], ["O", "4g", 0, 0.2327, 0], ["H", "8j", 0.0865, 0.2986, 0.1436], ["Br", "4i", 0.245, 0, 0.5651]], "relaxed_in": "r²SCAN+U+rVV10 (U = 2.3 eV on Co)", "starting_structure": "a calculated one from the Materials Project"}, "ground_state": {"method": "r²SCAN+U+rVV10", "program": "dft", "energy_above_hull_meV_per_atom": 2, "magnetic_order": "antiferromagnetic"}, "notes_on_the_results": {"notes": ["Those differ slightly, which adds to the error of any difference between the runs, and can by itself fail a check.", "Perturbation theory here doesn't take r²SCAN with spin, so the electronic permittivity is PBEsol+U's, on the same structure. HSE06 gave no electronic permittivity. The response to a field didn't converge with the k-points of our usual mesh, and no finer one was run. So PBEsol stood in for HSE06, with a U of 3.32 eV on Co. In our tests PBEsol+U's value was 8 to 34% above HSE06's in seven magnets, and 81% in one with a narrow gap, so it doesn't compare well with another crystal's in HSE06.", "Of the 5.08 that the ions add to the mean permittivity, 2.63 comes from the vibration at 107 cm⁻¹ (kinetic energy 55% O and 44% Co), 0.83 from that at 269 cm⁻¹ (88% H) and 0.68 from that at 180 cm⁻¹ (66% Co and 25% Br). The polar vibrations' mean frequency, weighted by what each adds and taken over inverse squares, is 131 cm⁻¹.", "The lowest optical vibration's kinetic energy is 68% Br and 30% O, and the highest one's 92% H.", "The lowest frequency is too near zero to tell whether the crystal would distort, since for such a vibration a real one under 20 cm⁻¹ can't be told from an imaginary one.", "The structure's symmetry forbids piezoelectricity.", "For comparison, the crystal was relaxed again and calculated wholly in PBEsol, with a U of 3.32 eV on Co, without dispersion forces. Its volume there is 8.5% larger, and its space group is Immm. Its gap on the k-mesh is then 2.30 eV. That gives a mean electronic permittivity of 3.26 and a static one of 5.95, with the lowest vibration at 49 cm⁻¹. That relaxation, and any run in PBEsol with phonons or Berry phases, count in this record's times, but not in its values.", "A separate calculation in HSE06, on the structure that is given, and free to go on to a finer k-mesh, gave a mean electronic permittivity of 3.13."]}, "run_times": {"this_property": ["r²SCAN+U+rVV10 finite-difference Γ-point phonons with their ground state (18 atoms, 72 k-points, spin-polarised): 1.7 h on 16 vCPUs (AMD EPYC).", "r²SCAN+U+rVV10 single point with Berry-phase polarisation, 16 runs (18 atoms, 128 k-points, spin-polarised): 11 to 53 s each on 16 vCPUs (AMD EPYC), summing to 9.8 min.", "HSE06 single point (18 atoms, 20 k-points, spin-polarised): 22 s on 16 vCPUs (AMD EPYC).", "HSE06 DFPT permittivity and Born charges with their ground state (18 atoms, 20 k-points, spin-polarised): 15 min on 32 vCPUs (AMD EPYC).", "PBEsol+U single point, 6 runs (18 atoms, spin-polarised): from 6 s (20 k-points, light settings) to 10 s (40 k-points) on 4 vCPUs (AMD EPYC), summing to 50 s.", "PBEsol+U single point (18 atoms, 168 k-points, spin-polarised): 10 s on 16 vCPUs (AMD EPYC).", "PBEsol+U search for the lowest filling of the orbitals, 3 runs (18 atoms, spin-polarised, light settings): from 5 s to 20 s (both of those: 12 k-points) on 4 vCPUs (AMD EPYC), summing to 32 s.", "PBEsol+U single point with band energies, 4 runs (18 atoms, spin-polarised): from 11 s (168 k-points, bands at 25 k-points) to 18 s (168 k-points, bands at 109 k-points) on 16 vCPUs (AMD EPYC), summing to 55 s.", "PBEsol+U DFPT permittivity and Born charges with their ground state (18 atoms, 20 k-points, spin-polarised): 36 s on 16 vCPUs (AMD EPYC).", "PBEsol+U DFPT permittivity and Born charges with their ground state (18 atoms, 72 k-points, further k-points of its own for the field's response, spin-polarised): 42 s on 16 vCPUs (AMD EPYC).", "PBEsol+U relaxation, 3 runs (18 atoms, spin-polarised): from 8 s (32 k-points, 2 steps) to 31 s (40 k-points, 15 steps) on 16 vCPUs (AMD EPYC), summing to 54 s.", "PBEsol+U DFPT Γ-point phonons, permittivity and Born charges with their ground state (18 atoms, 72 k-points, further k-points of its own for the field's response, spin-polarised): 1.8 min on 16 vCPUs (AMD EPYC).", "Together these used 39 vCPU-hours."]}}